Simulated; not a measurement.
{"formula": "Li3N", "space_group": "P6/mmm", "property": "the elastic constants, and the bulk, shear and Young's moduli", "method": {"name": "small strains, starting from the crystal as relaxed in optB88-vdW", "program": "VASP 6.6.1", "run_in": "optB88-vdW", "as_run": ["VASP strained the relaxed crystal, in optB88-vdW."], "in_general": "The cell is strained slightly along each independent direction, its atoms are relaxed, and the elastic constants are read from the stresses, in the ground state's own method and magnetic order. The moduli are Hill's means for a dense polycrystal at 0 K. They say how a perfect crystal gives at first, and nothing of when it yields or breaks. Our DFT code, VASP or ABINIT gives the forces and stresses, and our own scripts fit the constants to them. Outside our DFT code they also relax the atoms, and they correct VASP's stress for its cutoff."}, "notes": ["VASP strained the relaxed crystal, in optB88-vdW."], "caution": "Some of these results are doubtful; see the notes after them.", "structure": {"cell": {"a": 3.618, "c": 3.854}, "sites": [["Li", "1a", 0, 0, 0], ["Li", "2d", "1/3", "2/3", 0.5], ["N", "1b", 0, 0, 0.5]], "relaxed_in": "optB88-vdW", "starting_structure": "a measured one from the Crystallography Open Database"}, "values": {"bulk_modulus_in_GPa": null, "shear_modulus_in_GPa": null, "Young's_modulus_in_GPa": null}, "notes_on_the_results": {"notes": ["Stiffness: no reliable result. Two cells with opposite strains lie on average 0.06 meV per atom lower than they would if their stress were linear in the strain, so the stresses give no reliable elastic constants. That happens where the atoms are about to shift off their places, and any strain of that kind tips them.", "A linear fit to the stresses all the same gives, in GPa, C₁₁ = 114, C₁₂ = 24.2, C₁₃ = 6.2, C₃₃ = 149, C₄₄ = 16.6 (atoms relaxed under strains of about 1%, x along a and y in the plane of a and b). Hill's mean of those gives a bulk modulus of 49.9 GPa and a shear modulus of 33.0 GPa. These numbers may be far off, and don't count as results."]}, "run_times": {"this_calculation": ["The learned potential PET-OMat, finite-difference Hessian to precondition DFT's relaxation, 5 runs (4 atoms): 1 to 11 s each on 4 vCPUs (AMD EPYC), summing to 24 s.", "VASP, optB88-vdW relaxation in a fixed cell for the elastic constants, 5 runs (4 atoms, 8×8×8 k-mesh): from 15 s (1 step) to 3.0 min (12 steps) on 16 vCPUs, summing to 4.6 min.", "Together these used 75 vCPU-minutes."]}}